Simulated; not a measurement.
{"formula": "ScTi2Pd8", "space_group": "C2/m", "property": "electric field gradients and quadrupole couplings", "method": {"name": "r²SCAN", "program": "our DFT code", "known_error": "In our tests on 74 crystals, 83 quadrupole couplings of various elements lay typically 10% from the measured ones, and within 25% four times in five, though small ones can be far off."}, "notes": ["The gradients are for atoms at rest. Vzz is the tensor's principal value of largest size. A coupling is the size of eQVzz/h, for the isotope's tabulated quadrupole moment Q (Stone, IAEA, INDC(NDS)-0833, 2021). A site's number counts its element's sites in the structure's order."], "caution": "Some of these results are doubtful; see the notes after them.", "values": {"sites": {"Sc": {"Vzz_1e21_V_per_m2": -1.19, "asymmetry": 0.86, "Vzz_axis": "at 16° to its shortest bond (to Pd)", "isotope": "45Sc", "quadrupole_coupling_size_MHz": 6.33, "highest_NQR_line_MHz": 1.25}, "Ti": {"Vzz_1e21_V_per_m2": 0.6, "asymmetry": 0.95, "isotope": "49Ti", "quadrupole_coupling_size_MHz": 3.61, "highest_NQR_line_MHz": 0.699}, "Pd1": {"Vzz_1e21_V_per_m2": 5.2, "asymmetry": 0.64, "isotope": "105Pd", "quadrupole_coupling_size_MHz": 83.0, "highest_NQR_line_MHz": 23.3}, "Pd2": {"Vzz_1e21_V_per_m2": 4.28, "asymmetry": 0.37, "isotope": "105Pd", "quadrupole_coupling_size_MHz": 68.3, "highest_NQR_line_MHz": 20.0}, "Pd3": {"Vzz_1e21_V_per_m2": -10.9, "asymmetry": 0.57, "isotope": "105Pd", "quadrupole_coupling_size_MHz": 174, "highest_NQR_line_MHz": 49.3}, "Pd4": {"Vzz_1e21_V_per_m2": 5.01, "asymmetry": 0.68, "isotope": "105Pd", "quadrupole_coupling_size_MHz": 80.0, "highest_NQR_line_MHz": 22.3}}}, "structure": {"cell": {"a": 14.034, "b": 3.958, "c": 6.407, "beta": 108.07}, "sites": [["Sc", "2a", 0, 0, 0], ["Ti", "4i", 0.2793, 0, 0.3353], ["Pd", "4i", 0.1039, 0, 0.4609], ["Pd", "4i", 0.1806, 0, 0.9159], ["Pd", "4i", 0.3532, 0, 0.7974], ["Pd", "4i", 0.4573, 0, 0.2771]], "relaxed_in": "r²SCAN", "starting_structure": "a calculated one from the Alexandria database"}, "ground_state": {"method": "r²SCAN", "program": "our DFT code", "energy_above_hull_meV_per_atom": 72, "magnetic_order": "none"}, "notes_on_the_results": {"notes": ["The gradient at Pd1, Pd2, Pd3 and Pd4 is what is left of large parts that cancel. In our repeats of gradients over 0.3 × 10²¹ V/m² that passed our other checks, our DFT code's and VASP's sizes differed by over a quarter at 3 of 36 sites of Pd and 12 of 55 of Pt.", "At Ti, Pd1, Pd2, Pd3 and Pd4, a coarser mesh of k-points may change the gradient by up to a quarter, or by 0.04 × 10²¹ V/m² where it is small.", "Where the asymmetry is near 1, Vzz's sign and axis say little."]}, "run_times": {"this_property": ["Our DFT code, r²SCAN single point with electric field gradients, 2 runs (11 atoms): 21 s (600 k-points) and 39 s (1,250 k-points) on 16 vCPUs (Intel Xeon)."]}}